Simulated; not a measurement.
{"series": "Guests on sites of Ru at the intrinsic stacking fault on (1 1 1) in fcc Ru", "what_changes": "the guest", "about": "These values are gathered from the members' own records, and the series may have further members that aren't given here. A pair of members is compared in the methods that have both. The methods disagree on it if two put it in opposite orders, each by more than any stated margin, and it's otherwise too close to tell if one is within that margin. Signs are counted likewise. A percentage is null where the mean size is within the margin. Agreement between methods doesn't show that they're right.", "quantities": [{"quantity": "the segregation energy on the site nearest the fault's middle, in eV", "methods_and_checks": [{"for": ["a vacancy of Ru"], "about": "Each energy is against a site far from the fault, and is negative where the fault binds the guest. r²SCAN relaxed a member in VASP 6.6.1, with plane waves and PAW, and any other functional is a single point on that structure, scaled to its own volume but for HSE06 and TASK. These segregation energies haven't been checked against measurements. Any checks and tests that are quoted were made in another program, our DFT code, on like cells. On six nonmagnetic solutes in metals, the two programs' segregation energies differed on average by 0.005 eV (6%) in r²SCAN, and 0.006 (9%) in PBEsol and RPBE."}, {"for": ["Li on a site of Ru", "Be on a site of Ru", "Mg on a site of Ru", "Al on a site of Ru", "Si on a site of Ru", "P on a site of Ru", "S on a site of Ru", "Ca on a site of Ru", "Sc on a site of Ru", "Ti on a site of Ru", "Cu on a site of Ru", "Zn on a site of Ru", "Ga on a site of Ru", "Ge on a site of Ru", "As on a site of Ru", "Se on a site of Ru", "Y on a site of Ru", "Zr on a site of Ru", "Nb on a site of Ru", "Mo on a site of Ru", "Rh on a site of Ru", "Pd on a site of Ru", "Ag on a site of Ru", "Cd on a site of Ru", "In on a site of Ru", "Sn on a site of Ru", "Sb on a site of Ru", "Te on a site of Ru", "Hf on a site of Ru", "Ta on a site of Ru", "W on a site of Ru", "Re on a site of Ru", "Os on a site of Ru", "Ir on a site of Ru", "Pt on a site of Ru", "Pb on a site of Ru"], "about": "Each energy is against a site far from the fault, and is negative where the fault binds the guest. r²SCAN relaxed a member in VASP 6.6.1, with plane waves and PAW, and any other functional is a single point on that structure, scaled to its own volume but for HSE06 and TASK. No segregation energy has been checked directly. The changes that they imply in an intrinsic fault's energy missed their check against four measured alloys of Cu and Ag, with 5 to 10% of solute: all fell, as measured, but the median error was 75% (8 mJ/m²), and the three of Cu fell too far. Any checks and tests that are quoted were made in another program, our DFT code, on like cells. On six nonmagnetic solutes in metals, the two programs' segregation energies differed on average by 0.005 eV (6%) in r²SCAN, and 0.006 (9%) in PBEsol and RPBE."}], "members": [{"member": "a vacancy of Ru", "r2SCAN": 0.037, "PBEsol": 0.044, "RPBE": 0.046}, {"member": "Li on a site of Ru", "r2SCAN": 0.17, "PBEsol": 0.172, "RPBE": 0.176}, {"member": "Be on a site of Ru", "r2SCAN": 0.114, "PBEsol": 0.121, "RPBE": 0.106}, {"member": "Mg on a site of Ru", "note": "The two farthest sites differ by 0.035 eV, or 9% of the largest energy near the fault, so the reference is that uncertain.", "r2SCAN": 0.405, "PBEsol": 0.413, "RPBE": 0.409}, {"member": "Al on a site of Ru", "note": "The two farthest sites differ by 0.034 eV, or 11% of the largest energy near the fault, so the reference is that uncertain.", "r2SCAN": 0.3, "PBEsol": 0.318, "RPBE": 0.294}, {"member": "Si on a site of Ru", "note": "The two farthest sites differ by 0.033 eV, or 12% of the largest energy near the fault, so the reference is that uncertain.", "r2SCAN": 0.266, "PBEsol": 0.277, "RPBE": 0.253}, {"member": "P on a site of Ru", "note": "The two farthest sites differ by 0.037 eV, or 11% of the largest energy near the fault, so the reference is that uncertain.", "r2SCAN": 0.347, "PBEsol": 0.323, "RPBE": 0.312}, {"member": "S on a site of Ru", "note": "The two farthest sites differ by 0.036 eV, or 7% of the largest energy near the fault, so the reference is that uncertain. The guest lies 0.47 Å off its site at the reference, and not every direction was tried at each site. ", "r2SCAN": 0.535, "PBEsol": 0.445, "RPBE": 0.475}, {"member": "Ca on a site of Ru", "note": "The two farthest sites differ by 0.033 eV, or 4% of the largest energy near the fault, so the reference is that uncertain.", "r2SCAN": 0.848, "PBEsol": 0.757, "RPBE": 0.822}, {"member": "Sc on a site of Ru", "r2SCAN": 0.455, "PBEsol": 0.415, "RPBE": 0.435}, {"member": "Ti on a site of Ru", "r2SCAN": 0.151, "PBEsol": 0.135, "RPBE": 0.14}, {"member": "Cu on a site of Ru", "r2SCAN": 0.308, "PBEsol": 0.308, "RPBE": 0.303}, {"member": "Zn on a site of Ru", "note": "The two farthest sites differ by 0.033 eV, or 9% of the largest energy near the fault, so the reference is that uncertain.", "r2SCAN": 0.367, "PBEsol": 0.366, "RPBE": 0.366}, {"member": "Ga on a site of Ru", "note": "The two farthest sites differ by 0.038 eV, or 10% of the largest energy near the fault, so the reference is that uncertain.", "r2SCAN": 0.398, "PBEsol": 0.401, "RPBE": 0.394}, {"member": "Ge on a site of Ru", "note": "The two farthest sites differ by 0.043 eV, or 10% of the largest energy near the fault, so the reference is that uncertain.", "r2SCAN": 0.437, "PBEsol": 0.433, "RPBE": 0.421}, {"member": "As on a site of Ru", "note": "The two farthest sites differ by 0.044 eV, or 8% of the largest energy near the fault, so the reference is that uncertain.", "r2SCAN": 0.525, "PBEsol": 0.499, "RPBE": 0.491}, {"member": "Se on a site of Ru", "note": "The two farthest sites differ by 0.043 eV, or 6% of the largest energy near the fault, so the reference is that uncertain.", "r2SCAN": 0.675, "PBEsol": 0.605, "RPBE": 0.615}, {"member": "Y on a site of Ru", "r2SCAN": 0.89, "PBEsol": 0.8, "RPBE": 0.83}, {"member": "Zr on a site of Ru", "r2SCAN": 0.487, "PBEsol": 0.455, "RPBE": 0.451}, {"member": "Nb on a site of Ru", "r2SCAN": 0.18, "PBEsol": 0.171, "RPBE": 0.159}, {"member": "Mo on a site of Ru", "r2SCAN": -0.012, "PBEsol": -0.01, "RPBE": -0.016}, {"member": "Rh on a site of Ru", "r2SCAN": 0.214, "PBEsol": 0.201, "RPBE": 0.198}, {"member": "Pd on a site of Ru", "r2SCAN": 0.441, "PBEsol": 0.419, "RPBE": 0.412}, {"member": "Ag on a site of Ru", "note": "The two farthest sites differ by 0.032 eV, or 5% of the largest energy near the fault, so the reference is that uncertain.", "r2SCAN": 0.616, "PBEsol": 0.585, "RPBE": 0.586}, {"member": "Cd on a site of Ru", "note": "The two farthest sites differ by 0.045 eV, or 6% of the largest energy near the fault, so the reference is that uncertain.", "r2SCAN": 0.738, "PBEsol": 0.705, "RPBE": 0.707}, {"member": "In on a site of Ru", "note": "The two farthest sites differ by 0.049 eV, or 6% of the largest energy near the fault, so the reference is that uncertain.", "r2SCAN": 0.768, "PBEsol": 0.739, "RPBE": 0.731}, {"member": "Sn on a site of Ru", "note": "The two farthest sites differ by 0.050 eV, or 6% of the largest energy near the fault, so the reference is that uncertain.", "r2SCAN": 0.775, "PBEsol": 0.752, "RPBE": 0.734}, {"member": "Sb on a site of Ru", "note": "The two farthest sites differ by 0.049 eV, or 6% of the largest energy near the fault, so the reference is that uncertain.", "r2SCAN": 0.781, "PBEsol": 0.762, "RPBE": 0.738}, {"member": "Te on a site of Ru", "note": "The two farthest sites differ by 0.045 eV, or 5% of the largest energy near the fault, so the reference is that uncertain.", "r2SCAN": 0.852, "PBEsol": 0.81, "RPBE": 0.795}, {"member": "Hf on a site of Ru", "r2SCAN": 0.456, "PBEsol": 0.45, "RPBE": 0.448}, {"member": "Ta on a site of Ru", "r2SCAN": 0.213, "PBEsol": 0.218, "RPBE": 0.205}, {"member": "W on a site of Ru", "r2SCAN": 0.033, "PBEsol": 0.046, "RPBE": 0.032}, {"member": "Re on a site of Ru", "r2SCAN": -0.048, "PBEsol": -0.037, "RPBE": -0.046}, {"member": "Os on a site of Ru", "r2SCAN": -0.012, "PBEsol": 0.001, "RPBE": -0.007}, {"member": "Ir on a site of Ru", "r2SCAN": 0.182, "PBEsol": 0.18, "RPBE": 0.167}, {"member": "Pt on a site of Ru", "r2SCAN": 0.45, "PBEsol": 0.429, "RPBE": 0.413}, {"member": "Pb on a site of Ru", "note": "The two farthest sites differ by 0.058 eV, or 6% of the largest energy near the fault, so the reference is that uncertain.", "r2SCAN": 1.026, "PBEsol": 0.977, "RPBE": 0.964}], "agreement": {"margin": 0.01, "all methods": {"on_each_member's_sign": {"agree": 35, "disagree": 0, "too_close_to_tell": 2}, "on_each_pair's_order": {"agree": 633, "disagree": 3, "too_close_to_tell": 30}}, "PBEsol against r2SCAN": {"on_each_member's_sign": {"agree": 35, "disagree": 0, "too_close_to_tell": 2}, "on_each_pair's_order": {"agree": 637, "disagree": 1, "too_close_to_tell": 28}, "mean_difference": -0.0185, "mean_absolute_difference_as_percent_of_the_mean_size": 5.7, "mean_absolute_difference_in_changes_between_members_as_percent_of_their_mean_size": 9.6}, "RPBE against r2SCAN": {"on_each_member's_sign": {"agree": 36, "disagree": 0, "too_close_to_tell": 1}, "on_each_pair's_order": {"agree": 642, "disagree": 0, "too_close_to_tell": 24}, "mean_difference": -0.0219, "mean_absolute_difference_as_percent_of_the_mean_size": 5.6, "mean_absolute_difference_in_changes_between_members_as_percent_of_their_mean_size": 7.3}}}, {"quantity": "the segregation energy on the next site, 3.2 Å from the fault's middle, in eV", "methods_and_checks": [{"for": ["a vacancy of Ru"], "about": "Each energy is against a site far from the fault, and is negative where the fault binds the guest. r²SCAN relaxed a member in VASP 6.6.1, with plane waves and PAW, and any other functional is a single point on that structure, scaled to its own volume but for HSE06 and TASK. These segregation energies haven't been checked against measurements. Any checks and tests that are quoted were made in another program, our DFT code, on like cells. On six nonmagnetic solutes in metals, the two programs' segregation energies differed on average by 0.005 eV (6%) in r²SCAN, and 0.006 (9%) in PBEsol and RPBE."}, {"for": ["Li on a site of Ru", "Be on a site of Ru", "Mg on a site of Ru", "Al on a site of Ru", "Si on a site of Ru", "P on a site of Ru", "S on a site of Ru", "Ca on a site of Ru", "Sc on a site of Ru", "Ti on a site of Ru", "Cu on a site of Ru", "Zn on a site of Ru", "Ga on a site of Ru", "Ge on a site of Ru", "As on a site of Ru", "Se on a site of Ru", "Y on a site of Ru", "Zr on a site of Ru", "Nb on a site of Ru", "Mo on a site of Ru", "Rh on a site of Ru", "Pd on a site of Ru", "Ag on a site of Ru", "Cd on a site of Ru", "In on a site of Ru", "Sn on a site of Ru", "Sb on a site of Ru", "Te on a site of Ru", "Hf on a site of Ru", "Ta on a site of Ru", "W on a site of Ru", "Re on a site of Ru", "Os on a site of Ru", "Ir on a site of Ru", "Pt on a site of Ru", "Pb on a site of Ru"], "about": "Each energy is against a site far from the fault, and is negative where the fault binds the guest. r²SCAN relaxed a member in VASP 6.6.1, with plane waves and PAW, and any other functional is a single point on that structure, scaled to its own volume but for HSE06 and TASK. No segregation energy has been checked directly. The changes that they imply in an intrinsic fault's energy missed their check against four measured alloys of Cu and Ag, with 5 to 10% of solute: all fell, as measured, but the median error was 75% (8 mJ/m²), and the three of Cu fell too far. Any checks and tests that are quoted were made in another program, our DFT code, on like cells. On six nonmagnetic solutes in metals, the two programs' segregation energies differed on average by 0.005 eV (6%) in r²SCAN, and 0.006 (9%) in PBEsol and RPBE."}], "members": [{"member": "a vacancy of Ru", "r2SCAN": -0.048, "PBEsol": -0.045, "RPBE": -0.043}, {"member": "Li on a site of Ru", "r2SCAN": -0.002, "PBEsol": -0.001, "RPBE": 0.002}, {"member": "Be on a site of Ru", "r2SCAN": 0.027, "PBEsol": 0.029, "RPBE": 0.024}, {"member": "Mg on a site of Ru", "note": "The two farthest sites differ by 0.035 eV, or 9% of the largest energy near the fault, so the reference is that uncertain.", "r2SCAN": 0.069, "PBEsol": 0.068, "RPBE": 0.071}, {"member": "Al on a site of Ru", "note": "The two farthest sites differ by 0.034 eV, or 11% of the largest energy near the fault, so the reference is that uncertain.", "r2SCAN": 0.077, "PBEsol": 0.08, "RPBE": 0.075}, {"member": "Si on a site of Ru", "note": "The two farthest sites differ by 0.033 eV, or 12% of the largest energy near the fault, so the reference is that uncertain.", "r2SCAN": 0.11, "PBEsol": 0.11, "RPBE": 0.102}, {"member": "P on a site of Ru", "note": "The two farthest sites differ by 0.037 eV, or 11% of the largest energy near the fault, so the reference is that uncertain.", "r2SCAN": 0.15, "PBEsol": 0.145, "RPBE": 0.136}, {"member": "S on a site of Ru", "note": "The two farthest sites differ by 0.036 eV, or 7% of the largest energy near the fault, so the reference is that uncertain. The guest lies 0.47 Å off its site at the reference, and not every direction was tried at each site. ", "r2SCAN": 0.181, "PBEsol": 0.144, "RPBE": 0.16}, {"member": "Ca on a site of Ru", "note": "The two farthest sites differ by 0.033 eV, or 4% of the largest energy near the fault, so the reference is that uncertain.", "r2SCAN": 0.181, "PBEsol": 0.136, "RPBE": 0.174}, {"member": "Sc on a site of Ru", "r2SCAN": 0.075, "PBEsol": 0.053, "RPBE": 0.07}, {"member": "Ti on a site of Ru", "r2SCAN": 0.024, "PBEsol": 0.012, "RPBE": 0.018}, {"member": "Cu on a site of Ru", "r2SCAN": 0.058, "PBEsol": 0.062, "RPBE": 0.055}, {"member": "Zn on a site of Ru", "note": "The two farthest sites differ by 0.033 eV, or 9% of the largest energy near the fault, so the reference is that uncertain.", "r2SCAN": 0.077, "PBEsol": 0.078, "RPBE": 0.076}, {"member": "Ga on a site of Ru", "note": "The two farthest sites differ by 0.038 eV, or 10% of the largest energy near the fault, so the reference is that uncertain.", "r2SCAN": 0.11, "PBEsol": 0.11, "RPBE": 0.106}, {"member": "Ge on a site of Ru", "note": "The two farthest sites differ by 0.043 eV, or 10% of the largest energy near the fault, so the reference is that uncertain.", "r2SCAN": 0.147, "PBEsol": 0.143, "RPBE": 0.138}, {"member": "As on a site of Ru", "note": "The two farthest sites differ by 0.044 eV, or 8% of the largest energy near the fault, so the reference is that uncertain.", "r2SCAN": 0.191, "PBEsol": 0.181, "RPBE": 0.177}, {"member": "Se on a site of Ru", "note": "The two farthest sites differ by 0.043 eV, or 6% of the largest energy near the fault, so the reference is that uncertain.", "r2SCAN": 0.236, "PBEsol": 0.216, "RPBE": 0.214}, {"member": "Y on a site of Ru", "r2SCAN": 0.204, "PBEsol": 0.159, "RPBE": 0.185}, {"member": "Zr on a site of Ru", "r2SCAN": 0.099, "PBEsol": 0.078, "RPBE": 0.087}, {"member": "Nb on a site of Ru", "r2SCAN": 0.04, "PBEsol": 0.029, "RPBE": 0.032}, {"member": "Mo on a site of Ru", "r2SCAN": 0.006, "PBEsol": -0.001, "RPBE": 0.003}, {"member": "Rh on a site of Ru", "r2SCAN": 0.045, "PBEsol": 0.044, "RPBE": 0.04}, {"member": "Pd on a site of Ru", "r2SCAN": 0.089, "PBEsol": 0.089, "RPBE": 0.081}, {"member": "Ag on a site of Ru", "note": "The two farthest sites differ by 0.032 eV, or 5% of the largest energy near the fault, so the reference is that uncertain.", "r2SCAN": 0.121, "PBEsol": 0.117, "RPBE": 0.114}, {"member": "Cd on a site of Ru", "note": "The two farthest sites differ by 0.045 eV, or 6% of the largest energy near the fault, so the reference is that uncertain.", "r2SCAN": 0.163, "PBEsol": 0.153, "RPBE": 0.154}, {"member": "In on a site of Ru", "note": "The two farthest sites differ by 0.049 eV, or 6% of the largest energy near the fault, so the reference is that uncertain.", "r2SCAN": 0.194, "PBEsol": 0.183, "RPBE": 0.182}, {"member": "Sn on a site of Ru", "note": "The two farthest sites differ by 0.050 eV, or 6% of the largest energy near the fault, so the reference is that uncertain.", "r2SCAN": 0.221, "PBEsol": 0.211, "RPBE": 0.207}, {"member": "Sb on a site of Ru", "note": "The two farthest sites differ by 0.049 eV, or 6% of the largest energy near the fault, so the reference is that uncertain.", "r2SCAN": 0.251, "PBEsol": 0.24, "RPBE": 0.234}, {"member": "Te on a site of Ru", "note": "The two farthest sites differ by 0.045 eV, or 5% of the largest energy near the fault, so the reference is that uncertain.", "r2SCAN": 0.294, "PBEsol": 0.278, "RPBE": 0.272}, {"member": "Hf on a site of Ru", "r2SCAN": 0.091, "PBEsol": 0.078, "RPBE": 0.087}, {"member": "Ta on a site of Ru", "r2SCAN": 0.053, "PBEsol": 0.045, "RPBE": 0.048}, {"member": "W on a site of Ru", "r2SCAN": 0.029, "PBEsol": 0.022, "RPBE": 0.024}, {"member": "Re on a site of Ru", "r2SCAN": 0.007, "PBEsol": 0.003, "RPBE": 0.006}, {"member": "Os on a site of Ru", "r2SCAN": 0.013, "PBEsol": 0.013, "RPBE": 0.012}, {"member": "Ir on a site of Ru", "r2SCAN": 0.052, "PBEsol": 0.053, "RPBE": 0.046}, {"member": "Pt on a site of Ru", "r2SCAN": 0.108, "PBEsol": 0.108, "RPBE": 0.098}, {"member": "Pb on a site of Ru", "note": "The two farthest sites differ by 0.058 eV, or 6% of the largest energy near the fault, so the reference is that uncertain.", "r2SCAN": 0.29, "PBEsol": 0.271, "RPBE": 0.269}], "agreement": {"margin": 0.01, "all methods": {"on_each_member's_sign": {"agree": 34, "disagree": 0, "too_close_to_tell": 3}, "on_each_pair's_order": {"agree": 597, "disagree": 2, "too_close_to_tell": 67}}, "PBEsol against r2SCAN": {"on_each_member's_sign": {"agree": 34, "disagree": 0, "too_close_to_tell": 3}, "on_each_pair's_order": {"agree": 601, "disagree": 2, "too_close_to_tell": 63}, "mean_difference": -0.00916, "mean_absolute_difference_as_percent_of_the_mean_size": 8.9, "mean_absolute_difference_in_changes_between_members_as_percent_of_their_mean_size": 13.0}, "RPBE against r2SCAN": {"on_each_member's_sign": {"agree": 34, "disagree": 0, "too_close_to_tell": 3}, "on_each_pair's_order": {"agree": 620, "disagree": 0, "too_close_to_tell": 46}, "mean_difference": -0.00803, "mean_absolute_difference_as_percent_of_the_mean_size": 7.7, "mean_absolute_difference_in_changes_between_members_as_percent_of_their_mean_size": 8.2}}}]}